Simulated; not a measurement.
{"formula": "Ru2MnGe", "space_group": "Fm-3m", "property": "altermagnetism and spin splitting", "method": {"name": "r²SCAN", "program": "dft", "known_error": "Its classing of a given order agreed with a second analysis for all 137 antiferromagnets in our tests, so it is as sure as the calculated order and structure."}, "notes": ["In the calculated order, spins are opposed in half of the Mn–Mn pairs at 4.22 Å and in all at 5.97 Å. The real crystal's pattern can be another.", "The remaining notes are on the crystal's structure and ground state.", "r²SCAN can give a metal moments that are too large, or that the real one lacks, and can choose the wrong order."], "caution": "The crystal's structure or ground state is in some doubt; see the notes after the results.", "values": {"is_altermagnet": false, "largest_spin_moment_within_a_sphere_μB": 3.37}, "measured": ["Measured: ordered moment 3.8 μB (for Mn, neutron diffraction)."], "structure": {"cell": {"a": 5.971}, "sites": [["Ru", "8c", 0.25, 0.25, 0.25], ["Mn", "4a", 0, 0, 0], ["Ge", "4b", 0.5, 0.5, 0.5]], "relaxed_in": "r²SCAN", "starting_structure": "a calculated one from the Materials Cloud three-dimensional crystals database, as copied in the data set Massive Atomic Diversity"}, "ground_state": {"method": "r²SCAN", "program": "dft", "energy_above_hull_meV_per_atom": 0, "magnetic_order": "antiferromagnetic"}, "notes_on_the_results": {"notes": ["It isn't an altermagnet, since a translation takes one spin's atoms to the other's, which makes the two spins' bands the same at every k-point. None of the orders that were searched is one.", "The remaining notes are on the crystal's structure and ground state.", "In its magnetic order, a distortion shifts atoms by up to 0.01 Å, which is averaged out in the structure that is given."]}}